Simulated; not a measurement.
{"material": "amorphous Zn₄₉Ga₂₅Zr₂₀In₆ oxide", "nominal_atomic_percent": {"Ga": 10.62, "In": 2.55, "O": 57.54, "Zn": 20.81, "Zr": 8.49}, "how_its_cells_were_made": "The learned potential PET-MAD-S 1.6 cooled 6 melts of about 99 atoms (starting temperature 3000 to 4100 K) at 66 to 90 K/ps, with its pressure corrected to DFT's, to 45% of their starting temperature, and then to 300 K in a few ps. VASP, in r²SCAN+rVV10 without spin, then relaxed each glass's atoms and volume at 0 K. Springs kept the hot anions from pairing. So fast a quench leaves more disorder than a real glass has, and the composition may really crystallise or unmix.", "cells": 6, "density": {"method": "The volume that VASP's r²SCAN+rVV10 gave after the learned potential's quench.", "known_error": "It was 4% from the measured density (root mean square) in 45 oxide glasses and dense films.", "g_per_cm3": 5.42}, "thermal_conductivity": {"method": "Calculated by the harmonic theory of Allen and Feldman, in r²SCAN+rVV10 without spin, by our plane-wave PAW DFT code. That relaxed each cell's atoms again at its volume, to 0.003 eV/Å, and found its force constants by perturbation theory, at 500 eV and Γ. They were interpolated to 4×4×4 wavevectors, with the long-ranged forces of the Born charges. A mode's diffusivity sums its couplings to the others by the heat flux, and we gave that sum's delta function a Gaussian's standard deviation of 0.98 to 1 meV, which is four spacings of the lower half of the modes. The modes have Bose–Einstein statistics, and the structure is frozen at every temperature. Anharmonicity, the long free paths of sound waves, any electrons' heat and a film's interfaces are left out.", "known_error": "It usually reads low, and it failed its check on films. For about 55 bulk oxide glasses at room temperature, it gave a median 0.8 of the measured value, and 0.65 to 1.1 for eight in ten. About a quarter of those were measured as diffusivities, which we multiplied by our own heat capacities. For 19 oxide and nitride films the median was 0.8 too, but that range was 0.5 to 1.6, and it predicted the changes between one laboratory's films no better than assuming none. In–Zn and In–Ga–Zn oxides read 0.45 to 0.75, and no oxide of Hf or Zr could be checked. Other temperatures are nearly unchecked, and the cold values can be much lower still, as Si₃N₄'s was at 100 K.", "numerical_tests": "In tests on three to fourteen oxide cells each, other k-points, a higher cutoff or HSE06 moved the value at 300 K by under 2%. Twice the atoms moved Al₂O₃'s by 2%, and SiO₂'s by −1 ± 8%. VASP's force constants, with our own sum, agreed within 3% in two cells.", "at_300_k_w_per_m_k": 0.838, "its_standard_error_over_the_cells": 0.02, "by_cell_at_300_k_w_per_m_k": {"1": 0.829, "2": 0.882, "3": 0.814, "4": 0.822, "5": 0.893, "6": 0.788}, "thermal_diffusivity_at_300_k_mm2_per_s": 0.325, "by_temperature_w_per_m_k": {"100 K": 0.471, "150 K": 0.62, "200 K": 0.721, "250 K": 0.79, "300 K": 0.838, "400 K": 0.896, "500 K": 0.928, "600 K": 0.947}}, "minimum_thermal_conductivity": {"method": "Cahill and Pohl's formula, for comparison, with the speeds of sound from Voigt's averages of VASP's r²SCAN+rVV10 elastic constants. For those a learned potential proposed how the ions follow a strain.", "known_error": "For about 75 oxides and nitrides, the value at 300 K was a median 1.0 times the measured one, and 0.7 to 1.6 for eight in ten. Such cells' Young's moduli average about a fifth under the measured ones, so the speeds are probably a tenth low.", "longitudinal_and_transverse_speeds_km_per_s": [5.21, 2.64], "at_300_k_w_per_m_k": 0.96, "at_high_temperature_w_per_m_k": 1.1}, "thermodynamics": {"method": "Our harmonic sums over the same r²SCAN+rVV10 modes of our DFT code, at constant volume.", "known_error": "They weren't checked against measurements. They leave out anharmonicity, expansion, the glass transition and the configurational entropy.", "heat_capacity_j_per_g_k": {"100 K": 0.214, "150 K": 0.31, "200 K": 0.383, "250 K": 0.437, "300 K": 0.475, "400 K": 0.524, "500 K": 0.551, "600 K": 0.568}, "vibrational_entropy_at_300_k_j_per_k_and_mole_of_atoms": 21.6, "zero_point_energy_mev_per_atom": 63.4}, "vibrations": {"method": "Our sums over the same harmonic r²SCAN+rVV10 modes and Allen–Feldman diffusivities of our DFT code, with the cells pooled. A participation ratio is 1 where all atoms share a mode's energy equally.", "known_error": "They weren't checked against measurements. In four cells of various glasses, VASP's wavenumbers agreed within about 5 cm⁻¹ (root mean square). So small a cell describes the lowest band poorly, and overstates a localised mode's participation ratio.", "columns": ["per cent of the modes", "their mean diffusivity in mm²/s", "per cent of the conductivity at 300 K", "their mean participation ratio at Γ", "per cent of the infrared intensity at Γ, by the Born charges of every cell"], "by_wavenumber_per_cm": {"0 to 50": [1.7, 0.896, 6.0, 0.2, 0.2], "50 to 100": [9.2, 0.458, 16.4, 0.29, 1.1], "100 to 150": [12.0, 0.408, 18.8, 0.35, 1.8], "150 to 200": [9.8, 0.398, 14.5, 0.4, 3.4], "200 to 250": [8.8, 0.344, 10.9, 0.42, 5.4], "250 to 300": [8.1, 0.274, 7.6, 0.4, 7.1], "300 to 350": [7.0, 0.229, 5.2, 0.35, 10.1], "350 to 400": [6.0, 0.197, 3.6, 0.27, 11.1], "400 to 450": [5.6, 0.212, 3.4, 0.25, 16.4], "450 to 500": [5.9, 0.225, 3.4, 0.25, 13.6], "500 to 550": [6.0, 0.234, 3.3, 0.24, 10.9], "550 to 600": [5.2, 0.22, 2.5, 0.22, 6.4], "600 to 650": [5.0, 0.213, 2.1, 0.21, 4.5], "650 to 700": [4.0, 0.187, 1.3, 0.17, 3.5], "700 to 750": [3.5, 0.146, 0.8, 0.12, 2.7], "750 to 800": [1.8, 0.083, 0.2, 0.07, 1.2], "800 to 850": [0.5, 0.036, 0.0, 0.03, 0.5]}}, "dielectric_response": {"method": "Perturbation theory in r²SCAN+rVV10 by our DFT code, on a shifted 2×2×2 mesh, with the ions' part from the harmonic modes at Γ. One soft mode can dominate that part in a cell, so these are medians over every cell.", "known_error": "These weren't themselves checked against measurements. In 356 oxide cells both constants were a median 2% above those of a method in VASP, whose static constant erred by about 25% against measured oxides. That one was 1.6 to 1.8 times too high for five of nine films with much La or Zr, and only 0.4 to 0.6 of the four highest measured constants, those of Nb₂O₅, SrTa₂O₆, LaLuO₃ and a bismuth borate.", "electronic_dielectric_constant": 4.01, "static_dielectric_constant": 15.2, "mean_born_charges_e": {"Ga": 2.92, "In": 3.3, "O": -2.17, "Zn": 2.13, "Zr": 4.93}}, "run_times": ["r²SCAN+rVV10 relaxation, perturbation theory with a field and Allen–Feldman sums in our DFT code, 6 runs (97 to 101 atoms): 550 to 687 s each on 16 vCPUs (AMD EPYC)."]}